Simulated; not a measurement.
{"formula": "Y3IrAu2", "space_group": "P4/mmm", "property": "relaxed structure and formation energy", "method": {"name": "r²SCAN", "program": "our DFT code", "known_error": "On alloys and other crystals with few anions or none in our tests, it missed measured formation enthalpies by 0.05 eV per atom and volumes by 1.5% on average. Its competing phases and elements may have used any of our builds. Put on one zero, their energies agreed within 0.13 meV per atom in nine of ten, but about one magnetic run in fifty ended in another state."}, "notes": ["A learned potential took the relaxation's first steps, and DFT finished it. No distortion of lower symmetry was looked for, except any that an order of spins or orbitals brings, so the crystal may be unstable against one.", "The values with spin–orbit coupling rest on a further run, with no atom moved. All the others leave it out. In our tests on six compounds, our DFT code and VASP differed by 0.01 eV per atom on average in the coupling's effect on the formation energy.", "The hull is built from a list of measured and predicted phases of these elements, in the same method. Most of those were relaxed by a learned potential and then loosely by DFT, which in a few left the potential's cell as it was.", "In our tests the cohesive energies of 22 transition metals missed by 0.4 eV per atom on average, and a compound carries its elements' errors in proportion.", "The states at the Fermi level are averaged over about 0.1 eV.", "A label such as Y1 counts that element's sites, in the structure's order.", "The formation energy is relative to hcp Y (ferromagnetic in r²SCAN, unlike the real metal; the moments lower that metal by about 40 meV per Y atom), fcc Ir and fcc Au.", "Our list of phases has no other structure of this formula, so none was compared."], "values": {"formation_energy_eV_per_atom": -0.901, "energy_above_hull_meV_per_atom": 27, "cohesive_energy_eV_per_atom": 5.29, "band_gap_eV": 0.0, "states_at_fermi_level_per_eV_per_atom": 0.58, "unenhanced_sommerfeld_coefficient_mJ_per_K2_per_mol_of_atoms": 1.36, "density_g_per_cm3": 10.74, "volume_Å3_per_atom": 21.99, "magnetic_order": "none", "formation_energy_with_spin_orbit_eV_per_atom": -0.912, "band_gap_with_spin_orbit_eV": 0.0, "states_at_fermi_level_with_spin_orbit_per_eV_per_atom": 0.57, "dimensions_of_bonding": 3, "is_polar": false, "nearest_neighbours_Å": {"Y–Ir": 2.98, "Y–Au": 3.08}, "neighbours": {"Y1": "8 Au at 3.08 Å and 4 Y at 3.51 Å", "Y2": "4 Ir at 2.98 Å, 4 Au at 3.11 Å and 5 Y (1 at 3.31 and 4 at 3.51 Å)", "Ir": "8 Y at 2.98 Å, 4 Ir at 3.51 Å and 2 Au at 3.53 Å", "Au": "8 Y (4 at 3.08 and 4 at 3.11 Å), 4 Au at 3.51 Å and 1 Ir at 3.53 Å"}, "lowest_mixture_of_other_formulas": [{"formula": "YAu", "space_group": "Cmcm", "share_of_atoms": 0.556, "formation_energy_eV_per_atom": -0.957, "structure_is_from": "the Materials Project"}, {"formula": "Y4Ir3Au", "space_group": "P4/mmm", "share_of_atoms": 0.444, "formation_energy_eV_per_atom": -0.891, "structure_is_by_analogy": true}], "energy_above_that_mixture_meV_per_atom": 27}, "structure": {"cell": {"a": 3.508, "c": 10.719}, "sites": [["Y", "1a", 0, 0, 0], ["Y", "2g", 0, 0, 0.3454], ["Ir", "1d", 0.5, 0.5, 0.5], ["Au", "2h", 0.5, 0.5, 0.1707]], "relaxed_in": "r²SCAN", "before_relaxation": {"source": "a calculated one from the Alexandria database", "space_group": "P4/mmm", "cell": {"a": 3.556, "c": 10.638}, "sites": [["Y", "1a", 0, 0, 0], ["Y", "2g", 0, 0, 0.3462], ["Ir", "1d", 0.5, 0.5, 0.5], ["Au", "2h", 0.5, 0.5, 0.1701]]}}, "notes_on_the_results": {"notes": ["No lower state came from starting with parallel or opposed spins."]}, "run_times": {"relaxation_and_ground_state": ["The learned potential PET-MAD, first guess at the structure, which DFT may not use (6 atoms): 8 s on 4 vCPUs (Intel Xeon).", "Our DFT code, r²SCAN single point, 10 runs: from 8 s (6 atoms, 256 k-points, light settings) to 31 s (12 atoms, 128 k-points, spin-polarised, light settings) on 4 vCPUs, summing to 2.8 min.", "Our DFT code, r²SCAN relaxation (6 atoms, 288 k-points, 5 steps): 20 s on 4 vCPUs (AMD EPYC).", "Our DFT code, r²SCAN relaxation (6 atoms, 726 k-points, 4 steps): 10 s on 16 vCPUs (AMD EPYC).", "Our DFT code, r²SCAN single point with band energies (6 atoms, 324 k-points, bands at 175 k-points): 17 s on 4 vCPUs (AMD EPYC).", "Our DFT code, r²SCAN single point with density of states (6 atoms, 128 k-points, 1,024-point k-mesh for the density of states): 11 s on 4 vCPUs (Intel Xeon).", "Our DFT code, r²SCAN+SOC single point with density of states (6 atoms, 128 k-points, 1,024-point k-mesh for the density of states): 12 s on 16 vCPUs (AMD EPYC).", "Together these used 21 vCPU-minutes."]}}